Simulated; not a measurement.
{"formula": "InSbSe3", "space_group": "Cmc2_1", "property": "Seebeck coefficient against doping and temperature", "of": {"carriers": "electrons"}, "method": {"name": "Boltzmann equation at a constant relaxation time, on HSE06's bands with spin–orbit coupling, as our own script fitted them to its levels and r²SCAN's", "program": "The DFT code and BoltzTraP2 26.3.1", "known_error": "In our tests on 16 doped crystals with gaps under 1 eV in r²SCAN, it missed 66 measured coefficients by 20 μV/K in the median, and nine in ten by under 70. Our checks add no k-points between the lines that a note describes, so a value can occasionally be off by several times what they show, above all where many bands cross near an edge, as in a supercell."}, "notes": ["Each mass is that of one parabolic band with as many electrons and the same conductivity or Seebeck coefficient. Those are of the electrons alone, and count the undoped crystal's own among them.", "The values without an axis are for grains of all orientations side by side.", "While one sign of carrier conducts, the coefficient depends on how the relaxation time changes with energy, and not on its length. The second set of values has scattering in proportion to the density of states, which in doped crystals missed measurements by more, nearly always falling short, and sometimes had the wrong sign.", "Doping only moves the Fermi level in the static crystal's bands, which is crude at 10²¹ per cm³. Phonon drag and polarons are left out, and whether the crystal can be so doped or so heated isn't calculated."], "caution": "Some of these results are doubtful; see the notes after them.", "values": {"net_doping_per_cm3": [1e+18, 1e+19, 1e+20, 1e+21], "seebeck_coefficient_microvolt_per_K": {"300 K": [-333, -162, -62, null], "600 K": [-447, -265, -116, null], "900 K": [-218, -325, -171, -98]}, "seebeck_coefficient_with_scattering_by_density_of_states_microvolt_per_K": {"300 K": [-263, -90, -36, null], "600 K": [-363, -179, -61, null], "900 K": [-304, -238, -87, 18]}, "seebeck_coefficient_by_axis_microvolt_per_K": {"a": {"300 K": [-336, -166, -64, null], "600 K": [-452, -271, -120, null], "900 K": [-185, -329, -176, -106]}, "b": {"300 K": [-313, -136, -54, null], "600 K": [-419, -234, -106, null], "900 K": [-336, -307, -162, -83]}, "c": {"300 K": [-349, -178, -63, null], "600 K": [-460, -277, -116, null], "900 K": [-210, -328, -166, -92]}}, "conductivity_over_relaxation_time_1e18_per_ohm_m_s": {"300 K": [0.1, 0.95, 7.3, null], "600 K": [0.087, 0.83, 7.0, null], "900 K": [0.18, 0.75, 6.6, 44]}, "conductivity_over_relaxation_time_by_axis_1e18_per_ohm_m_s": {"a": {"300 K": [0.14, 1.3, 11, null], "600 K": [0.12, 1.2, 11, null], "900 K": [0.28, 1.1, 10, 71]}, "b": {"300 K": [0.084, 0.72, 3.5, null], "600 K": [0.057, 0.52, 3.5, null], "900 K": [0.09, 0.42, 3.3, 22]}, "c": {"300 K": [0.08, 0.8, 7.3, null], "600 K": [0.078, 0.76, 7.0, null], "900 K": [0.17, 0.71, 6.4, 38]}}, "undoped_seebeck_coefficient_microvolt_per_K": {"300 K": -214, "600 K": null, "900 K": -70}, "undoped_seebeck_coefficient_with_scattering_by_density_of_states_microvolt_per_K": {"300 K": -628, "600 K": -354, "900 K": -265}, "undoped_seebeck_coefficient_by_axis_microvolt_per_K": {"a": {"300 K": -226, "600 K": null, "900 K": -22}, "b": {"300 K": -638, "600 K": -334, "900 K": -264}, "c": {"300 K": null, "600 K": null, "900 K": -58}}, "undoped_conductivity_over_relaxation_time_1e18_per_ohm_m_s": {"300 K": 1.3e-05, "600 K": 0.012, "900 K": 0.16}, "undoped_conductivity_over_relaxation_time_by_axis_1e18_per_ohm_m_s": {"a": {"300 K": 1.8e-05, "600 K": 0.017, "900 K": 0.25}, "b": {"300 K": 8.5e-06, "600 K": 0.006, "900 K": 0.07}, "c": {"300 K": 1.3e-05, "600 K": 0.012, "900 K": 0.15}}, "undoped_carriers_of_each_sign_per_cm3": {"300 K": 78000000000000.0, "600 K": 8.2e+16, "900 K": 1.3e+18}, "fermi_level_above_the_conduction_band_bottom_eV": {"300 K": [-0.03, 0.05, 0.2, null], "600 K": [-0.13, 0.0, 0.18, null], "900 K": [-0.21, -0.08, 0.15, 0.49]}, "conductivity_mass_in_electron_masses": {"300 K": [0.28, 0.3, 0.39, null], "600 K": [0.33, 0.34, 0.4, null], "900 K": [0.38, 0.38, 0.43, 0.65]}, "seebeck_mass_in_electron_masses": {"300 K": [0.29, 0.32, 0.45, null], "600 K": [0.37, 0.38, 0.47, null], "900 K": [0.45, 0.45, 0.53, 1.2]}, "highest_power_factor_over_relaxation_time_1e10_W_per_m_K2_s": {"300 K": 5.4, "600 K": 21, "900 K": 42}, "doping_at_that_power_factor_per_cm3": {"300 K": 7e+20, "600 K": 9e+20, "900 K": 1e+21}, "seebeck_coefficient_at_that_power_factor_microvolt_per_K": {"300 K": -38, "600 K": -73, "900 K": -98}, "with_a_coefficient_of_at_least_100_microvolt_per_K": {"highest_power_factor_over_relaxation_time_1e10_W_per_m_K2_s": {"300 K": 3.0, "600 K": 9.6, "900 K": 41}, "doping_at_that_power_factor_per_cm3": {"300 K": 4e+19, "600 K": 1e+20, "900 K": 9e+20}, "seebeck_coefficient_at_that_power_factor_microvolt_per_K": {"300 K": -100, "600 K": -102, "900 K": -100}}, "gap_of_these_bands_eV": 0.58}, "structure": {"cell": {"a": 3.953, "b": 19.818, "c": 6.822}, "sites": [["In", "4a", 0, 0.1587, 0], ["Sb", "4a", 0, 0.3515, 0.0042], ["Se", "4a", 0, 0.0749, 0.6716], ["Se", "4a", 0, 0.2541, 0.3499], ["Se", "4a", 0, 0.4169, 0.6603]], "relaxed_in": "r²SCAN+rVV10", "starting_structure": "a calculated one from the Alexandria database"}, "ground_state": {"method": "r²SCAN+rVV10", "program": "dft", "energy_above_hull_meV_per_atom": 22, "magnetic_order": "none"}, "notes_on_the_results": {"notes": ["The bands are r²SCAN's, corrected by a fit to HSE06's own levels at 42 k-points. Near the edges the fit misses a point that is left out of it by about 3 meV, on average.", "The bands have a gap of 0.58 eV, against a gap of 0.39 eV in r²SCAN with spin–orbit coupling.", "Within 0.3 eV of their bottom, the conduction bands have minima at a point near k = (0, 0.33, 0) (2 valleys, in one spin–orbit branch) and at a point near k = (0, 0.33, 0) (2 valleys, in one spin–orbit branch, 0.09 eV higher). Here k is in the reciprocal axes of the conventional cell. Valleys with a barrier of under 15 meV between them count as one. Where the coupling parts the spins, a valley that is named for a point may lie beside it. Where two bands cross, the interpolation can make the crossing look like a valley.", "The sums count the calculated bands' states within 1.2 eV of the band edges, with BoltzTraP2's limit on the Fermi function's argument (fd._FD_XMAX) set to 60. For the second set, our script finds the mean squared velocity at each energy in bins of 0.005 meV, on up to eight randomly shifted k-meshes.", "BoltzTraP2 interpolated the bands from 1,426 k-points that symmetry leaves distinct, and misses further points near the edges by about 1 meV. The crystal's lattice planes lie up to 9.9 Å apart, so each k-point near a band edge was put on a line of 16 across the zone, at right angles to those planes. As a check, the sums were repeated with lines of half as many, and with a Fourier series that is smoother from one line to the next, each time with other random shifts. That changes the given tables of Seebeck coefficients and conductivities by 5% or less, with a coefficient's size taken as at least 86 μV/K and at most 500. Any that it changes by over 5%, or doesn't give, is null, as is an axis's coefficient wherever its conductivity is. So is any mass or power factor that rests on one, or itself changes by over 10%, or whose best doping isn't settled.", "The undoped crystal's own electrons and holes change the coefficient by 10 μV/K or more up to 10¹⁹ per cm³ at 900 K, and the second set's often at heavier doping and lower temperature too. Those values hang on the gap, and on giving electrons and holes the same relaxation time.", "The undoped values hang on the gap, and the coefficient above all on the assumption that electrons and holes have the same relaxation time. At 300 and 600 K they hold only for a perfect crystal, since a real one's defects can outnumber so few carriers.", "A Seebeck coefficient is also null where the Fermi level would lie over 0.5 eV beyond the gap, which wasn't calculated.", "The highest power factor is sought among the dopings of 10¹⁷ to 10²¹ per cm³ that give the coefficient the carriers' own sign, and leave the Fermi level within 0.5 eV of the gap. At 300, 600 and 900 K it is still rising at one of those limits. At 300, 600 and 900 K its coefficient is under 100 μV/K in size, so the carriers' own conduction of heat would leave a poor thermoelectric.", "The remaining notes are on the crystal's structure and ground state.", "The crystal lies 22 meV per atom above another structure of this formula, one from the Materials Project in space group Pnma.", "In r²SCAN+rVV10, a gap as narrow as this crystal's is often half the real one, or less."]}, "run_times": {"this_property": ["r²SCAN single point, 2 runs (10 atoms): 13 s (36 k-points) and 55 s (144 k-points) on 4 vCPUs (Intel Xeon).", "r²SCAN single point with band energies (10 atoms, 135 k-points, bands at 97 k-points): 15 s on 16 vCPUs (AMD EPYC).", "r²SCAN single point with band energies, 2 runs (10 atoms, 135 k-points): 17 s (bands at 7 k-points) and 68 s (bands at 31 k-points) on 4 vCPUs.", "r²SCAN+SOC single point with band energies, 10 runs (10 atoms, 120 k-points): from 21 s (bands at 12 k-points) to 63 s (bands at 86 k-points) on 16 vCPUs (AMD EPYC), summing to 6.7 min.", "Gaussian-process model of a hybrid's correction to the bands, 3 runs: 2 to 3 s each on 4 vCPUs (AMD EPYC), summing to 7 s.", "HSE06+SOC single point with band energies, 5 runs (10 atoms, 36 k-points, bands at 6 k-points, light settings): 2.1 to 2.5 min each on 32 vCPUs (AMD EPYC), summing to 11 min.", "r²SCAN+SOC single point with band energies, 10 runs (10 atoms, 120 k-points): from 90 s (bands at 98 k-points) to 3.2 min (bands at 99 k-points) on 16 vCPUs (Intel Xeon), summing to 21 min.", "BoltzTraP2, band interpolation and Boltzmann transport, 3 runs (10 atoms, 10 bands): from 23 s to 36 s (both of those: 1,426 irreducible k-points) on 4 vCPUs (AMD EPYC), summing to 85 s.", "BoltzTraP2, band interpolation and search for valleys (10 atoms, 10 bands, 443 irreducible k-points): 9 s on 4 vCPUs (AMD EPYC).", "Together these used 14 vCPU-hours."]}}